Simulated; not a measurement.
{"formula": "ScCoPdSn", "space_group": "F-43m", "property": "orbital make-up of the electronic states", "method": {"name": "r²SCAN, with Löwdin's projections of the states", "program": "our DFT code", "known_error": "In our tests on 61 crystals, our DFT code and VASP agreed within 0.05 eV on a centre and 1 point on a share nine times in ten, but another choice of orbitals often changes a share by 10 to 60% of itself, and typically moves a centre by 0.1 eV, or by 0.3 for an early metal's d and 0.7 for a metal's p."}, "notes": ["Our DFT code projects the states on free atoms' orbitals, made orthogonal by Löwdin's method, and our own script averages over energy, so counts and shares are approximate.", "A shell's centre is the mean energy of the middle 80% of its filled states, over all its element's atoms, and its marks are the means around their 10% and 90% points. Its count includes its share of the bonds, so a formally empty shell has one too.", "Energies are from the Fermi level, and states are counted down to −12 eV, or −17 for Sc 3d, Sn 5s and Sn 5p. A shell may have gaps between its marks, so its centre is a mean and needn't be a level. Weight in a distant band can pull a mark far out, and the centre too.", "Densities of states are of both spins, and are converged to about 5%, except beside narrow peaks and in dips. Those at the Fermi level are averaged over about 0.1 eV, so beside a steep edge they take in its tail.", "The rest of the states lies in shells that aren't named, such as most elements' outer s, or in no orbital, as between the atoms. Most metals' empty p shells aren't projected on, so their neighbours' counts and shares take in part of that weight.", "The d shell of Sc is wide enough to take in part of the neighbours' states, so its weight in the filled states and at the Fermi level can be too high.", "These states are calculated without spin–orbit coupling, which would split Sn 5p.", "The remaining notes are on the crystal's structure and ground state.", "r²SCAN puts the magnetic metals Cr, Fe and Co too low in energy beside many of their compounds, so one that has been made can seem unstable, most of all where that element is among its competing phases.", "r²SCAN can give a metal moments that are too large, or that the real one lacks, and can choose the wrong order."], "caution": "The crystal's structure or ground state is in some doubt; see the notes after the results.", "structure": {"cell": {"a": 6.424}, "sites": [["Sc", "4a", 0, 0, 0], ["Co", "4c", 0.25, 0.25, 0.25], ["Pd", "4d", 0.75, 0.75, 0.75], ["Sn", "4b", 0.5, 0.5, 0.5]], "relaxed_in": "r²SCAN", "starting_structure": "a calculated one from the Open Quantum Materials Database"}, "values": {"filled_shells": {"Sc 3d": {"electrons_per_atom": 2.0, "centre_eV": -2.4, "lower_mark_eV": -5.8, "upper_mark_eV": -0.4}, "Co 3d": {"electrons_per_atom": 7.8, "centre_eV": -2.4, "lower_mark_eV": -4.0, "upper_mark_eV": -1.2}, "Pd 4d": {"electrons_per_atom": 9.3, "centre_eV": -3.86, "lower_mark_eV": -5.1, "upper_mark_eV": -2.3}, "Sn 5s": {"electrons_per_atom": 1.4, "centre_eV": -8.52, "lower_mark_eV": -9.7, "upper_mark_eV": -3.5}, "Sn 5p": {"electrons_per_atom": 3.2, "centre_eV": -3.63, "lower_mark_eV": -5.8, "upper_mark_eV": -1.0}}, "states_at_the_fermi_level_per_eV_per_atom": 0.39, "mean_states_per_eV_per_atom_in_ranges_from_the_fermi_level": {"−1.5 to 0 eV": 0.58, "−0.3 to 0 eV": 0.44, "0 to 0.3 eV": 0.27, "0 to 1.5 eV": 0.45}, "shares_at_the_fermi_level_percent": {"Sc 3d": 34, "Co 3d": 21, "Sn 5p": 18, "Pd 4d": 13, "Sn 5s": 1, "the rest": 12}, "states_at_the_fermi_level_per_eV_per_atom_of_its_element": {"Sc 3d": 0.52, "Co 3d": 0.33, "Pd 4d": 0.2, "Sn 5s": 0.02, "Sn 5p": 0.28}}, "ground_state": {"method": "r²SCAN", "program": "our DFT code", "energy_above_hull_meV_per_atom": 53, "magnetic_order": "antiferromagnetic", "kind_of_order_is_decided_in_this_method": false}, "notes_on_the_results": {"notes": ["Within 1.5 eV of the Fermi level the density of states, per eV and atom and averaged over about 0.1 eV, is highest (1.34) at −1.45 eV. Within 1.5 eV of the Fermi level it is lowest (0.24) at +0.25 eV.", "The remaining notes are on the crystal's structure and ground state.", "The magnetic order is undecided, since the lowest states are too close to rank with confidence.", "In its magnetic order, a distortion strains the crystal by up to 0.4%, which is averaged out in the structure that is given."]}, "run_times": {"this_property": ["Our DFT code, r²SCAN single point with density of states (8 atoms, 384 k-points, 2,250-point k-mesh for the density of states, spin-polarised): 38 s on 16 vCPUs (AMD EPYC)."]}}